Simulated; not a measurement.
{"formula": "KCrSnS4", "space_group": "Pm", "property": "relaxed structure and formation energy", "method": {"name": "r²SCAN", "program": "dft", "known_error": "On compounds other than oxides and halides in our tests, it missed measured formation enthalpies by 0.06 eV per atom and volumes by 1.6% on average. Its competing phases and elements may have used any of our builds. Put on one zero, their energies agreed within 0.13 meV per atom in nine of ten, but about one magnetic run in fifty ended in another state."}, "notes": ["A learned potential took the relaxation's first steps, and DFT finished it. No distortion of lower symmetry was looked for, except any that an order of spins or orbitals brings, so the crystal may be unstable against one.", "The values with spin–orbit coupling rest on a further run, with no atom moved and the spins started along c. All the others leave it out.", "The hull is built from a list of measured and predicted phases of these elements, in the same method. Most of those were relaxed by a learned potential and then loosely by DFT, which in a few left the potential's cell as it was.", "In our tests the cohesive energies of 22 transition metals missed by 0.4 eV per atom on average, and a compound carries its elements' errors in proportion.", "A label such as S1 counts that element's sites, in the structure's order.", "The relaxed crystal is itself among the listed phases, one from the Materials Project.", "Its gap is called direct or indirect in the zone of the magnetic cell, which is 4 times as large as the crystal's primitive cell and folds its bands.", "r²SCAN can choose the wrong magnetic order, or give one to a crystal that really has none."], "caution": "Some of these results are doubtful; see the notes after them.", "values": {"formation_energy_eV_per_atom": -1.002, "energy_above_hull_meV_per_atom": 17, "cohesive_energy_eV_per_atom": 3.78, "band_gap_eV": 1.45, "gap_is_direct": false, "least_direct_gap_eV": 1.76, "density_g_per_cm3": 3.25, "volume_Å3_per_atom": 24.64, "magnetic_order": "antiferromagnetic", "kind_of_order_is_decided_in_this_method": true, "net_moment_μB_per_formula_unit": 0.0, "formation_energy_with_spin_orbit_eV_per_atom": -0.999, "band_gap_with_spin_orbit_eV": 1.45, "dimensions_of_bonding": 3, "is_polar": true, "nearest_neighbours_Å": {"Cr–S": 2.44, "Sn–S": 2.54, "K–S": 3.18}, "neighbours": {"K": "6 S (4 at 3.18, 1 at 3.26 and 1 at 3.27 Å) [distorted KS₆ trigonal prism]", "Cr": "6 S (2 at 2.44, 2 at 2.45 and 2 at 2.46 Å) [CrS₆ octahedron, angles 84 to 97°]", "Sn": "6 S at 2.54 to 2.57 Å [SnS₆ octahedron, angles 85 to 96°]", "S1 and S2": "1 Cr at 2.44 Å, 2 Sn at 2.56 to 2.57 Å and 1 K at 3.26 to 3.27 Å", "S3 and S4": "2 Cr at 2.45 to 2.46 Å, 1 Sn at 2.54 to 2.55 Å and 2 K at 3.18 Å"}, "shortest_distances_of_other_pairs_Å": {"Cr–Sn": 3.6, "K–K": 3.66, "Cr–Cr": 3.66, "Sn–Sn": 3.66, "K–Cr": 3.85}, "lowest_mixture_of_other_formulas": [{"formula": "K2Cr2SnS6", "space_group": "C2/m", "share_of_atoms": 0.786, "formation_energy_eV_per_atom": -1.112, "structure_is_from": "Alexandria"}, {"formula": "SnS2", "space_group": "P-3m1", "share_of_atoms": 0.214, "formation_energy_eV_per_atom": -0.492, "structure_is_from": "the Materials Project"}], "energy_above_that_mixture_meV_per_atom": -22}, "measured": ["Measured on KCrSnS4 (trigonal): density 3.06 g/cm³ (115 K, calculated from X-ray cell)."], "structure": {"cell": {"a": 6.221, "b": 3.659, "c": 7.88, "beta": 105.92}, "sites": [["K", "1a", 0, 0, 0], ["Cr", "1a", 0.14, 0, 0.5072], ["Sn", "1b", 0.64, 0.5, 0.5019], ["S", "1a", 0.5266, 0, 0.6893], ["S", "1a", 0.7568, 0, 0.3177], ["S", "1b", 0.0482, 0.5, 0.682], ["S", "1b", 0.2303, 0.5, 0.3305]], "relaxed_in": "r²SCAN", "before_relaxation": {"source": "a calculated one from the Materials Project", "space_group": "Pm", "cell": {"a": 6.224, "b": 3.659, "c": 7.879, "beta": 105.79}, "sites": [["K", "1a", 0, 0, 0], ["Cr", "1a", 0.1454, 0, 0.5075], ["Sn", "1b", 0.6454, 0.5, 0.5026], ["S", "1a", 0.531, 0, 0.6899], ["S", "1a", 0.7628, 0, 0.3184], ["S", "1b", 0.0528, 0.5, 0.6823], ["S", "1b", 0.2366, 0.5, 0.3309]]}}, "notes_on_the_results": {"notes": ["Through its 6 S, Cr shares edges with 2 Cr and 4 Sn. Through its 6 S, Sn shares edges with 4 Cr and 2 Sn. That count leaves out K.", "The formation energy is relative to bcc K, antiferromagnetic bcc Cr, grey Sn and orthorhombic S₈.", "The crystal lies 17 meV per atom above another structure of this formula, one from our own calculations in space group P2_1/m. That structure has a formation energy of −1.019 eV per atom and 24.6 Å³ per atom, and is listed with 14 atoms in its primitive cell. On its own mesh of k-points, that structure's gap is 1.5 eV in r²SCAN (a full calculation may find another magnetic order, and a gap that differs by about 1 eV).", "Without a U, the gap in r²SCAN of a compound with moments on an open d shell can be several times too narrow."]}, "run_times": {"relaxation_and_ground_state": ["r²SCAN single point, 20 runs: from 5 s (7 atoms, 48 k-points, spin-polarised, light settings) to 94 s (28 atoms, 60 k-points, spin-polarised) on 4 vCPUs, summing to 6.2 min.", "r²SCAN single point, 3 runs (spin-polarised, light settings): from 6 s (14 atoms, 18 k-points) to 6 s (28 atoms, 12 k-points) on 16 vCPUs, summing to 18 s.", "r²SCAN relaxation (7 atoms, 120 k-points, spin-polarised, 5 steps): 35 s on 4 vCPUs (Intel Xeon 6975P-C).", "r²SCAN single point with band energies, 2 runs (28 atoms, 60 k-points, spin-polarised): 33 s (bands at 57 k-points) and 78 s (bands at 32 k-points) on 16 vCPUs.", "r²SCAN single point with band energies (28 atoms, 60 k-points, bands at 10 k-points, spin-polarised): 4 s on one H100 GPU.", "r²SCAN single point with band energies (28 atoms, 12 k-points, bands at 10 k-points, spin-polarised): 74 s on 4 vCPUs (AMD EPYC 7R43).", "r²SCAN+SOC single point with band energies (28 atoms, 12 k-points, bands at 10 k-points): 53 s on 16 vCPUs (Intel Xeon).", "Together these used 81 vCPU-minutes and 4 s of an H100."]}}